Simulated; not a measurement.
{"formula": "SrMoF6", "space_group": "R-3", "property": "infrared spectrum", "method": {"name": "r²SCAN+U (U = 2.7 eV on Mo), from the harmonic vibrations at Γ and the Born charges, with those charges from Berry phases, and with the electronic permittivity in HSE06", "program": "dft", "known_error": "In our tests of r²SCAN on 200 measured infrared and Raman lines of 41 crystals, half of the frequencies were within 1.6% and nine in ten within 7%, soft ones worst, but no intensity was compared with a measurement; none of those tests was on a magnet."}, "notes": ["In our tests HSE06's electronic permittivity was 5% below the measured one in MnO, and 7 to 25% below PBEsol+U's in four oxides.", "By symmetry, the optical modes are 3Ag + 3Eg, seen in Raman spectra alone; and 4Au + 4Eu, seen in infrared spectra alone.", "Only a few kinds of bond are examined in naming a mode's motion, so it may also stretch others.", "The lines are at their harmonic, transverse frequencies. Stability away from Γ wasn't calculated. Intensities are areas, averaged over directions and for a mole of the formula as it's written. A relative one has the largest as 100, and is null where symmetry forbids the line. Brackets give the direction of the field that is absorbed. Only the main shares of the kinetic energy are given.", "The remaining notes are on the crystal's structure and ground state.", "The gap in r²SCAN+U may be too narrow, but a U on Mo or W can also open a gap in a crystal that is really a metal.", "r²SCAN+U can choose the wrong magnetic order, or give one to a crystal that really has none."], "caution": "The crystal's structure or ground state is in some doubt; see the notes after the results.", "values": {"infrared_active_lines": 8, "strongest_line_cm-1": 507, "its_intensity_km_per_mol": 1272, "total_intensity_km_per_mol": 2472, "highest_polar_longitudinal_frequency_cm-1": 648, "lines": [{"frequency_cm-1": 79, "symmetry": "Eg", "relative_intensity": null, "raman_active": true, "kinetic_energy": "F 100%", "motion": "turns MoF₆ groups"}, {"frequency_cm-1": 103, "symmetry": "Eu (⊥ c)", "relative_intensity": 11, "raman_active": false, "kinetic_energy": "F 70%, Sr 28%", "motion": "bends MoF₆ groups"}, {"frequency_cm-1": 134, "symmetry": "Au (∥ c)", "relative_intensity": 7, "raman_active": false, "kinetic_energy": "F 49%, Sr 48%"}, {"frequency_cm-1": 152, "symmetry": "Ag", "relative_intensity": null, "raman_active": true, "kinetic_energy": "F 100%", "motion": "turns MoF₆ groups"}, {"frequency_cm-1": 164, "symmetry": "Eu (⊥ c)", "relative_intensity": 3, "raman_active": false, "kinetic_energy": "F 47%, Sr 35%, Mo 18%"}, {"frequency_cm-1": 180, "symmetry": "Eg", "relative_intensity": null, "raman_active": true, "kinetic_energy": "F 100%", "motion": "bends MoF₆ groups"}, {"frequency_cm-1": 217, "symmetry": "Au (∥ c)", "relative_intensity": 6, "raman_active": false, "kinetic_energy": "F 85%", "motion": "bends MoF₆ groups"}, {"frequency_cm-1": 229, "symmetry": "Ag", "relative_intensity": null, "raman_active": true, "kinetic_energy": "F 100%", "motion": "bends MoF₆ groups"}, {"frequency_cm-1": 259, "symmetry": "Au (∥ c)", "relative_intensity": 2, "raman_active": false, "kinetic_energy": "F 59%, Sr 22%, Mo 19%", "motion": "bends MoF₆ groups"}, {"frequency_cm-1": 276, "symmetry": "Eu (⊥ c)", "relative_intensity": 9, "raman_active": false, "kinetic_energy": "F 72%, Mo 19%", "motion": "bends MoF₆ groups"}, {"frequency_cm-1": 359, "symmetry": "Eg", "relative_intensity": null, "raman_active": true, "kinetic_energy": "F 100%", "motion": "stretches Mo–F antisymmetrically"}, {"frequency_cm-1": 507, "symmetry": "Eu (⊥ c)", "relative_intensity": 100, "raman_active": false, "kinetic_energy": "F 72%, Mo 28%", "motion": "stretches Mo–F antisymmetrically"}, {"frequency_cm-1": 535, "symmetry": "Au (∥ c)", "relative_intensity": 56, "raman_active": false, "kinetic_energy": "F 69%, Mo 31%", "motion": "stretches Mo–F antisymmetrically"}, {"frequency_cm-1": 614, "symmetry": "Ag", "relative_intensity": null, "raman_active": true, "kinetic_energy": "F 100%", "motion": "stretches Mo–F symmetrically"}]}, "structure": {"cell": {"a": 5.499, "c": 15.843}, "sites": [["Sr", "3a", 0, 0, 0], ["Mo", "3b", 0, 0, 0.5], ["F", "18f", 0.043, 0.3871, 0.2415]], "relaxed_in": "r²SCAN+U (U = 2.7 eV on Mo)", "starting_structure": "a guess, made by putting other elements into another crystal's structure, and relaxing or resizing it with learned potentials"}, "ground_state": {"method": "r²SCAN+U", "program": "dft", "energy_above_hull_meV_per_atom": 14, "magnetic_order": "ferromagnetic", "kind_of_order_is_decided_in_this_method": false}, "notes_on_the_results": {"notes": ["The Born charges, as means over directions and each element's atoms, are 2.62 for Sr, 4.18 for Mo and −1.13 for F. A line's dipole needn't follow from the mean Born charges, since their principal values run from −2.19 to −0.59 for F.", "The remaining notes are on the crystal's structure and ground state.", "The crystal lies 14 meV per atom above another structure of this formula, one built by analogy with a form of SrCrF₆, in space group P-1.", "The magnetic order is undecided, since the lowest states are too close to rank with confidence.", "The gap depends on the order: in r²SCAN+U and on the same k-points, another state, with opposed spins and no net moment, has a gap that is 0.08 eV wider."]}, "run_times": {"this_property": ["r²SCAN+U finite-difference Γ-point phonons with their ground state (8 atoms, 100 k-points, spin-polarised): 93 s on 16 vCPUs (Intel Xeon).", "r²SCAN+U single point with Berry-phase polarisation (8 atoms, 6×6×6 k-mesh, spin-polarised): 25 s on 4 vCPUs (Intel Xeon).", "r²SCAN+U single point with Berry-phase polarisation, 8 runs (8 atoms, 6×6×6 k-mesh, spin-polarised): 15 to 31 s each on 16 vCPUs (Intel Xeon), summing to 3.0 min.", "HSE06 single point (8 atoms, 50 k-points, spin-polarised): 38 s on 16 vCPUs (Intel Xeon).", "HSE06 DFPT permittivity and Born charges with their ground state (8 atoms, 50 k-points, further k-points of its own for the field's response, spin-polarised): 2.1 min on 16 vCPUs (Intel Xeon).", "Together these used 2.0 vCPU-hours."]}}